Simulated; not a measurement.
{"formula": "CuNiF2", "space_group": "R-3m", "property": "band gap", "method": {"name": "HSE06, without phonons or spin–orbit coupling", "program": "dft", "known_error": "In our tests HSE06 left no gap in two magnets that are measured to have one of about 1 eV or more."}, "notes": ["The calculation keeps the crystal's symmetry, so it could miss a gap that needs orbitals or charges to order, or atoms to pair.", "The remaining notes are on the crystal's structure and ground state.", "r²SCAN+U+rVV10 can choose the wrong magnetic order, or give one to a crystal that really has none."], "caution": "The crystal's structure or ground state is in some doubt; see the notes after the results.", "values": {"band_gap_eV": 0.0, "sizes_of_the_largest_moments_within_atomic_spheres_μB": {"Ni": 1.73, "F": 0.11}}, "structure": {"cell": {"a": 2.858, "c": 23.478}, "sites": [["Cu", "3a", 0, 0, 0], ["Ni", "3b", 0, 0, 0.5], ["F", "6c", 0, 0, 0.1203]], "relaxed_in": "r²SCAN+U+rVV10 (U = 2.4 eV on Ni)", "starting_structure": "a calculated one from the Alexandria database"}, "ground_state": {"method": "r²SCAN+U+rVV10", "program": "dft", "energy_above_hull_meV_per_atom": 529, "band_gap_eV": 0.0, "magnetic_order": "ferromagnetic", "kind_of_order_is_decided_in_this_method": false}, "notes_on_the_results": {"notes": ["Neither spin has a gap at the Fermi level in HSE06.", "The remaining notes are on the crystal's structure and ground state.", "The magnetic order is undecided, since the lowest states are too close to rank with confidence.", "The crystal comes out as a metal with its U, which suits insulators: a U favours moments, and an order of charges or orbitals that would open a gap can be missed."]}, "run_times": {"this_property": ["HSE06 single point with band energies, 2 runs (4 atoms, 432 k-points, bands at 12 k-points, spin-polarised): 28 to 29 s each on 16 vCPUs (AMD EPYC).", "PBEsol+U single point, 2 runs (4 atoms, 50 k-points, spin-polarised): 5 to 6 s each on 4 vCPUs.", "PBEsol+U search for the lowest filling of the orbitals (4 atoms, 50 k-points, spin-polarised, light settings): 4 s on 4 vCPUs (AMD EPYC).", "Together these used 16 vCPU-minutes."]}}